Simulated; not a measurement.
{"formula": "MnNi5Zn6", "space_group": "Immm", "property": "magnetic ground state among collinear orders", "method": {"name": "r²SCAN", "program": "dft", "known_error": "On metals of V to Ni other than oxides and halides in our tests, it told rightly whether a magnet has a net moment or is an antiferromagnet in 82 of 96, made strong magnets' net moments 14% too large on average, and gave moments to 13 of 22 that have no magnetic order. Its competing phases and elements may have used any of our builds. Put on one zero, their energies agreed within 0.13 meV per atom in nine of ten, but about one magnetic run in fifty ended in another state."}, "notes": ["The moments are spins alone, and a site's is that within a sphere whose radius is about 0.4 of its atom's shortest bond.", "A label such as Ni2 counts that element's sites, in the structure's order.", "Moments that are too large can reverse the polarisation's sign, as they do in iron.", "In our tests r²SCAN made most magnetic metals' net moments too large, a few by over half. A weak moment can be several times too large, and even a large one may not be real."], "caution": "Some of these results are doubtful; see the notes after them.", "structure": {"cell": {"a": 3.815, "b": 6.612, "c": 11.384}, "sites": [["Mn", "2a", 0, 0, 0], ["Ni", "2d", 0.5, 0, 0.5], ["Ni", "4i", 0, 0, 0.328], ["Ni", "4j", 0.5, 0, 0.1581], ["Zn", "4h", 0, 0.2312, 0.5], ["Zn", "8l", 0, 0.2608, 0.171]], "relaxed_in": "r²SCAN", "starting_structure": "a calculated one from the Alexandria database"}, "values": {"magnetic_order": "ferromagnetic", "kind_of_order_is_decided_in_this_method": true, "net_moment_μB_per_formula_unit": 3.68, "magnetisation_T": 0.3, "site_moments_μB": {"Mn": 3.67, "Ni2": -0.08, "Ni3": 0.11}, "spin_polarisation_at_fermi_level_percent": -17, "list_of_orders": [{"order": "parallel spins", "energy_meV_per_magnetic_atom": 0}, {"order": "spins opposed in none of the Mn–Mn pairs at 3.81 Å, none at 6.63 Å and half at 6.85 Å", "energy_meV_per_magnetic_atom": 9.4}, {"order": "spins opposed in none of the Mn–Mn pairs at 3.81 Å, none at 6.63 Å and all at 6.85 Å", "energy_meV_per_magnetic_atom": 23}, {"order": "spins opposed in none of the Mn–Mn pairs at 3.81 Å, all at 6.63 Å and half at 6.85 Å", "energy_meV_per_magnetic_atom": 25}, {"order": "spins opposed in all of the Mn–Mn pairs at 3.81 Å, none at 6.63 Å and half at 6.85 Å", "energy_meV_per_magnetic_atom": 98}]}, "ground_state": {"method": "r²SCAN", "program": "dft", "energy_above_hull_meV_per_atom": 20}, "notes_on_the_results": {"notes": ["By their coarse meshes of k-points, the list's energies can be several meV off.", "The polarisation is averaged over about 0.1 eV, and is negative since it favours the minority spin.", "This is the lowest state found from six collinear starts. The list's distances and energies, per Mn, are from rougher runs with fewer k-points, on the structure relaxed from parallel spins. With the two compared states relaxed and with the full k-points, the best other state lies 7.3 meV per Mn higher. The list leaves out further states, from +140 up."]}}